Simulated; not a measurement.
{"subject": "A step of wet etching: the Ge–Ge bond of Ge(OH)₂F–GeH₃, attacked in water by HO₂⁻, as an oxidant, with 3 further water molecules", "context": "The cluster is a free molecule that stands for one site of germanium, with no lattice to hold it. The etchant is met in the SC-1 clean. Clusters and etchants are crossed systematically, so this needn't be a workable etch, and one step's rate isn't a film's etch rate.", "cluster_smiles": "[OH][Ge:1]([OH])([F])[GeH3:2]", "etchant_smiles": "[O-:3][OH:4]", "numbered_atoms": "1 is the centre, 2 leaves it, and 3 or an atom like it attacks, and parts from 4. Protons on N, O, S and halogens are free to move, so the names are of the starting forms.", "total_charge": -1, "method": {"search": "A learned potential (OrbMol-v2), with a correction for the solvent that we fitted to DFT, searched at random for the complexes, intermediates and saddles, with protons passing directly or by way of the other molecules. It kept only paths on which the named etchant breaks the named bond, though a water may bind the centre too, and which leave the cluster's other bonds whole. So an attack by another of the molecules, on another bond or on a capping group may be faster. Most of that search ran on a quicker network that we taught to copy the potential, which then refined the lowest. All structures are closed shells, so no path by way of radicals, or of the solid's own electrons and holes, was searched.", "structures_and_vibrations": "B3LYP-D4 in PySCF, in a C-PCM continuum of water with SMD's radii (but at least 2 Å for metals), then converged the lowest candidates, followed each saddle downhill to both its ends by relaxations in short steps, and gave the vibrations, by differences of its forces. Its basis is def2-SVP on H to F, and def2-TZVP on heavier atoms without the main groups' f functions, with diffuse functions on N, chalcogens and halogens. Every structure, vibration and energy here is from DFT or beyond. ", "energies": "Final energies are single points by PySCF, in the def2-TZVPD basis with density fitting, in SMD's continuum of water at 25 °C, with SMD18's radii for Br and I and at least 2 Å for each metal. Elements past Kr have def2's scalar-relativistic core potentials, and there is no other relativity, no spin–orbit coupling and no counterpoise correction. The second continuum is C-PCM, with 1.2 times the van der Waals radii (1.32 Å for H, and at least 2.4 Å for metals) and no surface tensions. The values in a vacuum are on the same structures. There most ions with two or more negative charges don't bind their last electrons, which only the basis holds in. CCSD(T) is a composite estimate of its basis limit in a vacuum, with ωB97M-V's solvation energy added: Hartree–Fock in quadruple zeta, MP2's correlation extrapolated from triple and quadruple zeta (both by PySCF), and Psi4's DLPNO-CCSD(T) less its local MP2 in triple zeta, with its normal cut-offs, but for a tight one on pairs and looser ones on triples. The bases are jun-cc-pV(n+d)Z for H, B to F and Al to Cl, cc-pwCVnZ for the d block, and aug-cc-pwCVnZ less its highest diffuse shell for the heavier p block, with core potentials from Cu on. The d block's outer cores and the heavier p block's d shells are correlated, and other cores are frozen. On 14 small reactions of ours, the local approximation was 0.014 eV (0.6% of their mean size) from canonical CCSD(T) on average, and at most 0.04 eV (3%), and bound every complex a little too weakly.", "charges_and_bond_orders": "Charges, Wiberg's bond orders (both in intrinsic atomic orbitals) and frontier levels are ωB97M-V's in SMD. Atoms are numbered by their lines in that point's own structure, and angles are in degrees.", "free_energies": "A free energy adds to each method's energy the zero-point and thermal terms of a rigid rotor and harmonic oscillator, with Grimme's free-rotor entropy for soft modes, at 1 mol/L. Each state is the lowest arrangement that was found for it, with no symmetry number or entropy of conformers, so values are for one bond. Changes of conformer and of hydrogen bonds, the moves of protons away from an intermediate's centre or within the reactants' and products' complexes, and a metal's uptake of water are all taken to be fast.", "barriers_and_rates": "The barrier is the largest rise in free energy along the path, from the separate reactants, their complex, or any intermediate that is reached before that rise's top. B3LYP-D4, with estimated thermal terms, judges which minima off the path are so reached. But where such a minimum seemed deep enough to raise the barrier, and its way in lay within about 30 kJ/mol of that top, ωB97M-V at 25 °C settles it for all methods. Every method's barrier is along the path that is lowest by ωB97M-V, which needn't be its own lowest. Rates are Eyring's, with no tunnelling or recrossing. The continuum is that of pure water at 25 °C at every temperature, which is a rough stand-in for a hot or concentrated bath, and its own entropy is counted in the energy. Bringing molecules together costs a gas's entropy here, so a barrier from the separate reactants probably grows too fast with temperature, by roughly 15 kJ/mol in 100 K, and these rates give no reliable activation energy."}, "known_errors": "These calculations missed their check against measurements, in every method. On 31 measured rates of molecules in water, ωB97M-V's barriers are 13 kJ/mol (17%) off on average, which is over a hundredfold in rate. It orders 49 of 53 clearly different pairs of molecules' rates rightly, but its differences are about as far off as the measured ones are large. Against 19 etch rates of Si, Ge and their compounds, each taken as one site's barrier, it's 27 kJ/mol (30%) off, and orders only 16 of 21 clear pairs rightly, so it doesn't predict selectivities. Its 22 activation energies are 30 kJ/mol (51%) too low on average. No molecule tested an oxidation, fluoride's attack on Si, or any bond of Si or Ge but Si–O, and nothing tested HfO₂, ZrO₂, a low-k film or any III–V compound but AlN. For bonds of Ge, ωB97M-V rightly makes SiGe slower than Si in TMAH, but with a barrier 40 kJ/mol (46%) too high. That of Ge in H₂O₂ is 57 (83%) too high, which wrongly makes it slower than Si there, though it really etches far faster. In our oxidations by peroxides, ωB97M-V is on average 14 kJ/mol (about 12% of the barrier) above CCSD(T) at 100 highest saddles whose O–O is over 1.7 Å, by up to 49, but on average level with it at 292 shorter ones. So a barrier with a long O–O is probably too high, and its choice between two mechanisms with unlike O–O lengths is unreliable. The products' complex is the lowest oxidised form that was found, which may lie further steps beyond the last saddle. In our own tests, three new searches in place of the one, with an earlier and less thorough way of following them up, moved 102 barriers by 4 kJ/mol (6%) on average, 13 of them by over 10, and by at most 26. Converging and vibrating the structures again in a triple-zeta basis on every atom moved 21 smaller cases' barriers by 1.2 kJ/mol (1.4%) on average, and by at most 4. The forces leave out the grid's response. Adding it, on a finer grid, moved 34 structures' free energies by 0.3 kJ/mol on average (0.4% of a typical barrier), and by at most 3.", "separate_reactants": {"about": "The zero of every level is the cluster alone at 1 mol/L, and the etchant together with its waters at 1 mol/L, each in the continuum. The etchant's waters are arranged as in a further search, for forms with fewer hydrogen bonds, whose softer vibrations lower the free energy. ", "cluster": {"centre": "Ge2", "centre's_charge": 1.41, "centre's_neighbours": [{"atoms": "Ge2–Ge5", "group": "GeH₃, which leaves", "length_ang": 2.443, "bond_order": 0.9, "charge": 0.3}, {"atoms": "Ge2–O1", "group": "OH", "length_ang": 1.79, "bond_order": 0.78, "charge": -0.87, "hydrogen_bonds_accepted": 0, "angle_from_the_leaving_atom": 120}, {"atoms": "Ge2–O3", "group": "OH", "length_ang": 1.791, "bond_order": 0.78, "charge": -0.87, "hydrogen_bonds_accepted": 0, "angle_from_the_leaving_atom": 121}, {"atoms": "Ge2–F4", "group": "F", "length_ang": 1.803, "bond_order": 0.58, "charge": -0.61, "hydrogen_bonds_accepted": 0, "angle_from_the_leaving_atom": 109}], "highest_filled_eV": -10.371, "lowest_empty_eV": 0.717}, "etchant_with_its_waters": {"molecules": "HO₂⁻ + 3 H₂O", "highest_filled_eV": -8.871, "imaginary_modes_counted_as_real_per_cm": ["54i"]}}, "mechanism": "oxidation in several steps", "lowest_path_found": [{"point": "the reactants' complex", "molecules": "Ge₂H₄O₂F⁻ + H₂O₂ + 3 H₂O", "free_energy_at_25_C_kJ_per_mol": {"ωB97M-V": 18.1, "PBE0-D3(BJ)": 11.9, "r²SCAN-D4": 7.3, "LC-ωPBE-D3(BJ)": 22.0, "ωB97M-V in C-PCM": 2.7}, "energy_without_thermal_terms_by_ωB97M-V_kJ_per_mol": -63.9, "centre": "Ge2", "centre's_charge": 1.34, "centre's_neighbours": [{"atoms": "Ge2–Ge5", "group": "GeH₃, which leaves", "length_ang": 2.436, "bond_order": 0.91, "charge": 0.27}, {"atoms": "Ge2–O1", "group": "O", "length_ang": 1.73, "bond_order": 1.01, "charge": -1.01, "hydrogen_bonds_accepted": 2, "angle_from_the_leaving_atom": 122}, {"atoms": "Ge2–O3", "group": "OH", "length_ang": 1.807, "bond_order": 0.75, "charge": -0.91, "hydrogen_bonds_accepted": 0, "angle_from_the_leaving_atom": 111}, {"atoms": "Ge2–F4", "group": "F", "length_ang": 1.845, "bond_order": 0.51, "charge": -0.6, "hydrogen_bonds_accepted": 1, "angle_from_the_leaving_atom": 104}]}, {"point": "saddle 1", "what": "Between the two ends of its descents, Ge2–O6 forms.", "unstable_mode_per_cm": "30i", "that_mode_mostly_changes": ["Ge2–O6"], "free_energy_at_25_C_kJ_per_mol": {"ωB97M-V": 23.9, "PBE0-D3(BJ)": 26.3, "r²SCAN-D4": 16.3, "LC-ωPBE-D3(BJ)": 29.6, "ωB97M-V in C-PCM": 10.9}, "energy_without_thermal_terms_by_ωB97M-V_kJ_per_mol": -52.4, "centre": "Ge2", "centre's_charge": 1.38, "centre's_neighbours": [{"atoms": "Ge2–Ge5", "group": "GeH₃, which leaves", "length_ang": 2.439, "bond_order": 0.9, "charge": 0.28}, {"atoms": "Ge2–O1", "group": "OH", "length_ang": 1.786, "bond_order": 0.79, "charge": -0.9, "hydrogen_bonds_accepted": 0, "angle_from_the_leaving_atom": 120}, {"atoms": "Ge2–O3", "group": "OH", "length_ang": 1.8, "bond_order": 0.76, "charge": -0.87, "hydrogen_bonds_accepted": 1, "angle_from_the_leaving_atom": 121}, {"atoms": "Ge2–F4", "group": "F", "length_ang": 1.807, "bond_order": 0.57, "charge": -0.61, "hydrogen_bonds_accepted": 0, "angle_from_the_leaving_atom": 108}, {"atoms": "Ge2–O6", "group": "O(O)", "length_ang": 2.975, "bond_order": 0.06, "charge": -0.54, "hydrogen_bonds_accepted": 3, "angle_from_the_leaving_atom": 78}]}, {"point": "intermediate 1", "what": "an adduct", "molecules": "Ge₂H₆O₄F⁻ + 3 H₂O", "free_energy_at_25_C_kJ_per_mol": {"ωB97M-V": -8.9, "PBE0-D3(BJ)": -4.3, "r²SCAN-D4": -14.9, "LC-ωPBE-D3(BJ)": -1.3, "ωB97M-V in C-PCM": -28.2}, "energy_without_thermal_terms_by_ωB97M-V_kJ_per_mol": -91.0, "centre": "Ge2", "centre's_charge": 1.36, "centre's_neighbours": [{"atoms": "Ge2–Ge5", "group": "GeH₃, which leaves", "length_ang": 2.44, "bond_order": 0.89, "charge": 0.23}, {"atoms": "Ge2–O1", "group": "OH", "length_ang": 1.846, "bond_order": 0.65, "charge": -0.82, "hydrogen_bonds_accepted": 2, "angle_from_the_leaving_atom": 119}, {"atoms": "Ge2–O3", "group": "OH", "length_ang": 1.816, "bond_order": 0.74, "charge": -0.89, "hydrogen_bonds_accepted": 0, "angle_from_the_leaving_atom": 129}, {"atoms": "Ge2–F4", "group": "F", "length_ang": 1.908, "bond_order": 0.44, "charge": -0.68, "hydrogen_bonds_accepted": 0, "angle_from_the_leaving_atom": 91}, {"atoms": "Ge2–O7", "group": "O(O)", "length_ang": 1.983, "bond_order": 0.48, "charge": -0.54, "hydrogen_bonds_accepted": 1, "angle_from_the_leaving_atom": 90}]}, {"point": "saddle 2", "what": "Between the two ends of its descents, Ge5–O6 forms, Ge2–Ge5 breaks and O6–O7 breaks.", "unstable_mode_per_cm": "508i", "that_mode_mostly_changes": ["O6–O7", "Ge5–O6"], "free_energy_at_25_C_kJ_per_mol": {"ωB97M-V": 73.6, "PBE0-D3(BJ)": 58.1, "r²SCAN-D4": 15.8, "LC-ωPBE-D3(BJ)": 102.7, "ωB97M-V in C-PCM": 54.9}, "energy_without_thermal_terms_by_ωB97M-V_kJ_per_mol": 1.2, "centre": "Ge2", "centre's_charge": 1.5, "centre's_neighbours": [{"atoms": "Ge2–Ge5", "group": "GeH₃(O), which leaves", "length_ang": 2.582, "bond_order": 0.58, "charge": 0.29}, {"atoms": "Ge2–O1", "group": "OH", "length_ang": 1.797, "bond_order": 0.75, "charge": -0.91, "hydrogen_bonds_accepted": 0, "angle_from_the_leaving_atom": 127}, {"atoms": "Ge2–O3", "group": "OH", "length_ang": 1.798, "bond_order": 0.75, "charge": -0.91, "hydrogen_bonds_accepted": 0, "angle_from_the_leaving_atom": 122}, {"atoms": "Ge2–F4", "group": "F", "length_ang": 1.851, "bond_order": 0.49, "charge": -0.64, "hydrogen_bonds_accepted": 0, "angle_from_the_leaving_atom": 88}, {"atoms": "Ge2–O6", "group": "O(Ge)(O)", "length_ang": 1.886, "bond_order": 0.6, "charge": -0.56, "hydrogen_bonds_accepted": 1, "angle_from_the_leaving_atom": 65}], "other_changing_bonds": [{"atoms": "Ge5–O6", "length_ang": 2.471, "bond_order": 0.27}, {"atoms": "O6–O7", "length_ang": 1.76, "bond_order": 0.63}]}, {"point": "the products' complex", "molecules": "Ge₂H₆O₄F⁻ + 3 H₂O", "free_energy_at_25_C_kJ_per_mol": {"ωB97M-V": -386.1, "PBE0-D3(BJ)": -365.7, "r²SCAN-D4": -384.4, "LC-ωPBE-D3(BJ)": -380.9, "ωB97M-V in C-PCM": -403.8}, "energy_without_thermal_terms_by_ωB97M-V_kJ_per_mol": -475.2, "centre": "Ge2", "centre's_charge": 1.74, "centre's_neighbours": [{"atoms": "Ge2–Ge5", "group": "GeH₃(O), which leaves", "length_ang": 3.26, "bond_order": 0, "charge": 0.81}, {"atoms": "Ge2–O1", "group": "OH", "length_ang": 1.81, "bond_order": 0.71, "charge": -0.89, "hydrogen_bonds_accepted": 0}, {"atoms": "Ge2–O3", "group": "OH", "length_ang": 1.817, "bond_order": 0.68, "charge": -0.86, "hydrogen_bonds_accepted": 1}, {"atoms": "Ge2–F4", "group": "F", "length_ang": 1.888, "bond_order": 0.46, "charge": -0.66, "hydrogen_bonds_accepted": 0}, {"atoms": "Ge2–O6", "group": "O(Ge)", "length_ang": 1.855, "bond_order": 0.6, "charge": -0.94, "hydrogen_bonds_accepted": 1}, {"atoms": "Ge2–O9", "group": "OH", "length_ang": 1.822, "bond_order": 0.68, "charge": -0.86, "hydrogen_bonds_accepted": 1}]}], "barrier": {"at_25_C_kJ_per_mol": {"ωB97M-V": 82.4, "PBE0-D3(BJ)": 62.4, "r²SCAN-D4": 30.7, "LC-ωPBE-D3(BJ)": 104.0, "ωB97M-V in C-PCM": 83.1}, "range_over_the_methods_kJ_per_mol": 73.3, "that_range_as_percent_of_ωB97M-V's_barrier": 89, "by_ωB97M-V_it_runs": "from intermediate 1 to saddle 2", "its_parts_by_ωB97M-V_kJ_per_mol": {"energy_in_a_vacuum": 96.8, "the_continuum": -4.7, "zero_point_energy": -7.9, "thermal_enthalpy": 0.8, "minus_T_times_entropy": -2.6}, "the_same_rise_by_the_structures'_B3LYP-D4_kJ_per_mol": 62.0}, "rates": [{"celsius": 25, "barrier_by_ωB97M-V_kJ_per_mol": 82.4, "log10_of_the_rate_per_second_with_1_mol_per_L_of_etchant": {"ωB97M-V": -1.6, "PBE0-D3(BJ)": 1.9, "r²SCAN-D4": 7.4, "LC-ωPBE-D3(BJ)": -5.4, "ωB97M-V in C-PCM": -1.8}, "log10_of_the_dilute_rate_constant_from_the_separate_reactants_by_ωB97M-V_L_per_mol_s": -0.1}, {"celsius": 80, "barrier_by_ωB97M-V_kJ_per_mol": 85.3, "log10_of_the_rate_per_second_with_1_mol_per_L_of_etchant": {"ωB97M-V": 0.3, "PBE0-D3(BJ)": 2.5, "r²SCAN-D4": 8.4, "LC-ωPBE-D3(BJ)": -4.1, "ωB97M-V in C-PCM": 0.6}}], "other_minima": [{"point": "intermediate 2", "what": "an adduct", "molecules": "Ge₂H₆O₃F⁻ + H₂O₂ + 2 H₂O", "free_energy_at_25_C_kJ_per_mol": {"ωB97M-V": -5.4, "PBE0-D3(BJ)": -1.2, "r²SCAN-D4": -8.3, "LC-ωPBE-D3(BJ)": -0.6, "ωB97M-V in C-PCM": -23.6}, "energy_without_thermal_terms_by_ωB97M-V_kJ_per_mol": -86.5, "centre": "Ge2", "centre's_charge": 1.36, "centre's_neighbours": [{"atoms": "Ge2–Ge5", "group": "GeH₃, which leaves", "length_ang": 2.431, "bond_order": 0.9, "charge": 0.23}, {"atoms": "Ge2–O1", "group": "OH", "length_ang": 1.821, "bond_order": 0.72, "charge": -0.9, "hydrogen_bonds_accepted": 0, "angle_from_the_leaving_atom": 125}, {"atoms": "Ge2–O3", "group": "OH", "length_ang": 1.89, "bond_order": 0.59, "charge": -0.88, "hydrogen_bonds_accepted": 1, "angle_from_the_leaving_atom": 98}, {"atoms": "Ge2–F4", "group": "F", "length_ang": 2.058, "bond_order": 0.32, "charge": -0.67, "hydrogen_bonds_accepted": 1, "angle_from_the_leaving_atom": 85}, {"atoms": "Ge2–O9", "group": "OH", "length_ang": 1.832, "bond_order": 0.69, "charge": -0.85, "hydrogen_bonds_accepted": 1, "angle_from_the_leaving_atom": 122}]}], "net_reaction": {"about": "That bond's reaction with the neutral reagent, between separate molecules in the continuum with no explicit water, each at 1 mol/L but for water, which is pure. The path's own products may differ from these, as by taking up water. Against eight measured equilibria, ωB97M-V's net reactions are 28 kJ/mol (109%) too favourable for the four in which HF replaces a borate's OH, and 6 (47%) off on average for the rest.", "smiles": "OO + [OH][Ge]([OH])([F])[GeH3] >> O + [OH][Ge]([OH])([F])[O][GeH3]", "free_energy_at_25_C_kJ_per_mol": {"ωB97M-V": -352.3, "PBE0-D3(BJ)": -338.2, "r²SCAN-D4": -348.1, "LC-ωPBE-D3(BJ)": -353.9, "CCSD(T)": -362.3, "ωB97M-V in C-PCM": -355.9}, "energy_without_thermal_terms_by_ωB97M-V_kJ_per_mol": -367.3}, "other_saddles_or_held_points": {"about": "These are the structures' own B3LYP-D4 energies, with no thermal terms, above the reactants' complex. None is on the paths above.", "list": [{"between": ["the products' complex", "an intermediate with the bond broken and nothing in its place"], "is_a_saddle": true, "energy_kJ_per_mol": 43.5, "changing_bonds_ang": ["Ge–O 2.23", "O–O 1.68"]}, {"between": ["intermediate 1", "an adduct"], "is_a_saddle": true, "energy_kJ_per_mol": 61.4, "changing_bonds_ang": ["O–H 1.15", "O–H 1.05", "O–H 1.48", "O–H 1.39", "O–H 1.29", "O–H 1.09"]}, {"between": ["an intermediate with the bond broken and nothing in its place", "an adduct"], "is_a_saddle": true, "energy_kJ_per_mol": 62.3, "changing_bonds_ang": ["Ge–Ge 2.70", "Ge–O 2.77", "Ge–O 1.99"]}, {"between": ["intermediate 2", "intermediate 1"], "is_a_saddle": true, "energy_kJ_per_mol": 64.8, "changing_bonds_ang": ["Ge–O 2.29", "O–H 1.08", "O–H 1.40", "O–H 1.40", "O–H 1.08"]}, {"between": ["intermediate 1", "an intermediate with the bond broken and nothing in its place"], "is_a_saddle": true, "energy_kJ_per_mol": 67.3, "changing_bonds_ang": ["Ge–Ge 2.69", "Ge–O 2.85", "Ge–O 2.03"]}, {"between": ["the reactants' complex", "an intermediate with the bond broken and nothing in its place"], "is_a_saddle": true, "energy_kJ_per_mol": 68.6, "changing_bonds_ang": ["Ge–Ge 2.69", "Ge–O 2.03"]}]}, "starts_in_the_search": 7896, "series": ["Ge–GeH₃, with OH or F on the centre, in which what changes is the number of F groups on the centre", "Ge(OH)₂F–GeH₃ with each etchant"], "structures_ang": {"the separate cluster": ["O 2.155 -0.549 -0.336", "Ge 0.568 0.272 -0.452", "O 1.123 1.946 -0.140", "F 0.246 0.279 -2.225", "Ge -1.378 -0.630 0.718", "H 2.073 -1.516 -0.297", "H 0.387 2.571 -0.043", "H -1.599 -2.041 0.162", "H -1.027 -0.641 2.210", "H -2.547 0.309 0.402"], "the reactants' complex": ["O 0.055 0.521 1.270", "Ge 0.877 1.282 -0.049", "O 2.259 0.248 -0.585", "F -0.243 1.122 -1.506", "Ge 1.493 3.638 -0.013", "O 0.851 -1.888 1.732", "O 1.552 -2.234 0.516", "O -2.462 -0.204 1.207", "O -0.411 -3.131 -1.053", "O -2.041 -0.988 -1.388", "H 0.542 -0.924 1.553", "H 2.107 -0.671 -0.260", "H 2.433 3.877 1.178", "H 0.207 4.465 0.142", "H 2.198 3.980 -1.335", "H 0.822 -2.596 -0.067", "H -3.019 0.585 1.285", "H -1.511 0.137 1.241", "H -0.934 -3.822 -0.618", "H -1.041 -2.370 -1.180", "H -2.324 -0.756 -0.468", "H -1.410 -0.271 -1.601"], "saddle 1": ["O -1.098 -1.570 -1.989", "Ge 0.239 -0.386 -1.969", "O -0.504 1.253 -2.021", "F 0.702 -0.537 -3.709", "Ge 2.236 -0.810 -0.635", "O -0.713 0.232 0.781", "O -2.014 0.805 0.432", "O 0.693 2.394 0.243", "O -0.595 0.394 3.425", "O -1.404 -2.269 0.641", "H -1.258 -1.930 -1.078", "H -0.042 1.850 -1.386", "H 1.804 -1.132 0.798", "H 2.948 -2.004 -1.288", "H 3.109 0.450 -0.696", "H -1.871 1.050 -0.504", "H 0.204 1.575 0.567", "H 0.214 3.145 0.623", "H -0.247 1.276 3.619", "H -0.646 0.355 2.423", "H -1.091 -1.316 0.788", "H -0.669 -2.827 0.934"], "intermediate 1": ["O -0.487 -1.540 -0.017", "Ge -1.413 0.028 -0.323", "O -2.038 0.111 -2.026", "F -3.029 -0.865 0.156", "Ge -1.686 1.632 1.495", "O 0.712 0.633 -2.221", "O 0.264 0.933 -0.870", "O 1.291 -1.080 2.131", "O 2.385 1.119 0.760", "O 1.716 -1.810 -1.558", "H -1.113 -2.255 0.184", "H -1.288 0.374 -2.589", "H -0.444 2.523 1.661", "H -2.912 2.513 1.192", "H -1.937 0.849 2.797", "H 2.301 1.964 1.227", "H 0.646 -1.313 1.430", "H 1.604 -2.491 -2.237", "H 1.605 1.092 0.140", "H 1.747 -0.294 1.757", "H 1.162 -0.246 -2.107", "H 0.913 -1.877 -0.982"], "saddle 2": ["O 1.854 -1.267 0.194", "Ge 0.640 -0.860 -1.066", "O -0.514 -2.217 -1.308", "F 1.754 -1.431 -2.429", "Ge 0.402 1.386 -2.318", "O -0.433 0.427 -0.199", "O -1.304 0.155 1.306", "O 0.862 -0.582 2.702", "O -2.867 -1.614 0.038", "O 1.209 2.352 1.099", "H 1.545 -1.008 1.096", "H -1.370 -2.047 -0.848", "H -0.149 0.880 -3.670", "H 1.876 1.815 -2.482", "H -0.425 2.596 -1.866", "H -1.640 1.061 1.410", "H 1.317 0.209 3.027", "H 0.031 -0.239 2.275", "H -3.137 -2.300 0.667", "H -2.384 -0.936 0.583", "H 0.644 1.670 0.674", "H 2.089 1.950 1.114"], "the products' complex": ["O -1.828 2.282 -0.224", "Ge -1.140 0.683 0.273", "O -0.386 0.458 1.911", "F -2.786 0.272 1.100", "Ge 0.756 1.926 -2.071", "O 0.502 1.061 -0.504", "O 0.585 -2.666 -0.246", "O 2.490 -0.645 0.074", "O -1.387 -0.768 -0.800", "O -0.265 -2.316 2.443", "H -2.755 2.335 0.056", "H 1.774 0.024 -0.110", "H -0.347 1.507 -3.060", "H 2.146 1.475 -2.551", "H 0.723 3.442 -1.807", "H 1.353 -2.060 -0.141", "H 0.040 -2.580 1.547", "H 2.695 -0.540 1.015", "H -2.244 -1.174 -0.593", "H -0.136 -2.056 -0.528", "H -0.348 -1.341 2.361", "H 0.557 0.681 1.855"], "intermediate 2": ["O -1.621 2.381 -0.692", "Ge -0.610 0.975 -0.127", "O 0.853 1.502 -1.201", "F -2.278 0.469 0.967", "Ge 0.557 0.883 2.004", "O 1.784 -2.123 -0.228", "O 1.087 -2.227 -1.489", "O 3.108 0.144 -0.780", "O -0.917 -0.519 -1.141", "O -3.243 -1.765 0.035", "H -2.489 2.315 -0.262", "H 2.288 0.691 -0.951", "H 0.446 -0.546 2.564", "H -0.123 1.860 2.980", "H 2.042 1.264 1.857", "H 2.349 -1.311 -0.368", "H -2.989 -2.505 0.607", "H 3.503 0.533 0.015", "H -1.689 -1.034 -0.825", "H 0.321 -1.591 -1.367", "H -3.004 -0.950 0.544", "H 0.623 1.553 -2.142"]}, "run_times": ["search by a learned potential (OrbMol-v2) plus a model of solvation, 3 runs (11 to 22 atoms): 97 to 1,507 s each on 16 vCPUs (AMD EPYC).", "convergence of saddles, with the descents to their ends, by B3LYP-D4 in C-PCM water, in PySCF, 9 runs (22 atoms): 345 to 1,207 s each on 8 vCPUs (AMD EPYC, Intel Xeon).", "relaxation of the lowest candidates by B3LYP-D4 in C-PCM water, in PySCF, 4 runs (22 atoms): 250 to 411 s each on 8 vCPUs (AMD EPYC, Intel Xeon).", "vibrations by B3LYP-D4 in C-PCM water, in PySCF, 6 runs (22 atoms): 664 to 959 s each on 16 vCPUs (AMD EPYC, Intel Xeon).", "def2-TZVPD single points in PySCF, in four functionals in SMD water, and in ωB97M-V also in C-PCM and a vacuum, 17 runs (3 to 22 atoms): 18 to 1,060 s each on 4 vCPUs (AMD EPYC, Intel Xeon).", "search by a learned potential (OrbMol-v2) plus a model of solvation, 3 runs (3 to 10 atoms): 10 to 206 s each on 4 vCPUs (AMD EPYC).", "relaxation of the lowest candidates by B3LYP-D4 in C-PCM water, in PySCF, 5 runs (3 to 12 atoms): 17 to 394 s each on 4 vCPUs (AMD EPYC).", "vibrations by B3LYP-D4 in C-PCM water, in PySCF, 5 runs (3 to 12 atoms): 7 to 235 s each on 4 vCPUs (AMD EPYC)."]}